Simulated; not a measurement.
{"formula": "NbSe2", "space_group": "P6_3/mmc", "property": "band gap", "method": {"name": "HSE06, without phonons or spin–orbit coupling", "program": "dft", "known_error": "In our tests HSE06 left no gap in two magnets that are measured to have one of about 1 eV or more."}, "notes": ["The calculation keeps the crystal's symmetry, so it could miss a gap that needs orbitals or charges to order, or atoms to pair.", "Spin–orbit coupling, which is left out, can open a gap in a partly filled 4d or 5d shell.", "An atomic sphere holds only a third to three quarters of a 4d or 5d ion's spin.", "The remaining notes are on the crystal's structure and ground state.", "r²SCAN+rVV10 can give a metal moments that are too large, or that the real one lacks, and can choose the wrong order."], "caution": "The crystal's structure or ground state is in some doubt; see the notes after the results.", "values": {"band_gap_eV": 0.0, "sizes_of_the_largest_moments_within_atomic_spheres_μB": {"Nb": 0.61}}, "measured": ["Measured: band gap 0 eV (2H, a metal, no gap).", "Measured: band gap 0 eV (a metal, no gap)."], "structure": {"cell": {"a": 3.472, "c": 12.993}, "sites": [["Nb", "2c", "1/3", "2/3", 0.25], ["Se", "4f", "1/3", "2/3", 0.6216]], "relaxed_in": "r²SCAN+rVV10", "starting_structure": "a calculated one from the Materials Project"}, "ground_state": {"method": "r²SCAN+rVV10", "program": "dft", "energy_above_hull_meV_per_atom": 0, "band_gap_eV": 0.0, "magnetic_order": "ferromagnetic", "kind_of_order_is_decided_in_this_method": false}, "notes_on_the_results": {"notes": ["It isn't counted as a half-metal in HSE06: the minority spin has a gap of 0.54 eV, but the Fermi level lies at or beyond its upper edge.", "The remaining notes are on the crystal's structure and ground state.", "The magnetic order is undecided, since the lowest states are too close to rank with confidence."]}, "run_times": {"this_property": ["HSE06 single point with band energies, 2 runs (6 atoms, 192 k-points, bands at 4 k-points, spin-polarised): 98 s to 1.8 min each on 16 vCPUs (AMD EPYC).", "PBEsol+U single point, 4 runs (6 atoms, 50 k-points, spin-polarised): 3 to 11 s each on 4 vCPUs, summing to 32 s.", "PBEsol+U search for the lowest filling of the orbitals (6 atoms, 50 k-points, spin-polarised, light settings): 10 s on 4 vCPUs (AMD EPYC).", "Together these used 58 vCPU-minutes."]}}